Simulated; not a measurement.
{"formula": "BaNiCu2", "space_group": "R3m", "property": "relaxed structure and formation energy", "method": {"name": "r²SCAN", "program": "dft", "known_error": "On alloys and other crystals with few anions or none in our tests, it missed measured formation enthalpies by 0.05 eV per atom and volumes by 1.5% on average. Its competing phases and elements may have used any of our builds. Put on one zero, their energies agreed within 0.13 meV per atom in nine of ten, but about one magnetic run in fifty ended in another state."}, "notes": ["A learned potential took the relaxation's first steps, and DFT finished it. No distortion of lower symmetry was looked for, except any that an order of spins or orbitals brings, so the crystal may be unstable against one.", "The hull is built from a list of measured and predicted phases of these elements, in the same method. Most of those were relaxed by a learned potential and then loosely by DFT, which in a few left the potential's cell as it was.", "In our tests the cohesive energies of 22 transition metals missed by 0.4 eV per atom on average, and a compound carries its elements' errors in proportion.", "The states at the Fermi level are averaged over about 0.1 eV.", "A label such as Cu1 counts that element's sites, in the structure's order.", "The formation energy is relative to bcc Ba, ferromagnetic fcc Ni and fcc Cu.", "Our list of phases has no other structure of this formula, so none was compared."], "values": {"formation_energy_eV_per_atom": -0.008, "energy_above_hull_meV_per_atom": 16, "cohesive_energy_eV_per_atom": 3.63, "band_gap_eV": 0.0, "states_at_fermi_level_per_eV_per_atom": 0.54, "unenhanced_sommerfeld_coefficient_mJ_per_K2_per_mol_of_atoms": 1.28, "density_g_per_cm3": 6.54, "volume_Å3_per_atom": 20.5, "magnetic_order": "none", "dimensions_of_bonding": 3, "is_polar": true, "nearest_neighbours_Å": {"Ni–Cu": 2.43, "Cu–Cu": 2.44, "Ba–Ni": 2.93}, "neighbours": {"Ba": "4 Ni (1 at 2.93 and 3 at 3.45 Å) and 10 Cu (1 at 2.96 and 9 at 3.42 to 3.65 Å)", "Ni": "6 Cu (3 at 2.43 and 3 at 2.48 Å) and 4 Ba (1 at 2.93 and 3 at 3.45 Å)", "Cu1": "3 Ni at 2.43 Å, 3 Cu at 2.44 Å and 6 Ba (3 at 3.59 and 3 at 3.65 Å) [icosahedron]", "Cu2": "3 Cu at 2.44 Å, 3 Ni at 2.48 Å and 4 Ba (1 at 2.96 and 3 at 3.42 Å)"}, "lowest_mixture_of_other_formulas": [{"formula": "BaCu3", "space_group": "R-3m", "share_of_atoms": 0.5, "formation_energy_eV_per_atom": -0.028, "structure_is_from": "Alexandria"}, {"formula": "BaCu", "space_group": "P6_3/mmc", "share_of_atoms": 0.25, "formation_energy_eV_per_atom": -0.039, "structure_is_from": "the Materials Project"}, {"formula": "Ni", "share_of_atoms": 0.25}], "energy_above_that_mixture_meV_per_atom": 16}, "structure": {"cell": {"a": 4.196, "c": 16.137}, "sites": [["Ba", "3a", 0, 0, 0], ["Ni", "3a", 0, 0, 0.1814], ["Cu", "3a", 0, 0, 0.5022], ["Cu", "3a", 0, 0, 0.8163]], "relaxed_in": "r²SCAN", "before_relaxation": {"source": "a calculated one from the Alexandria database", "space_group": "R3m", "cell": {"a": 4.244, "c": 16.293}, "sites": [["Ba", "3a", 0, 0, 0], ["Ni", "3a", 0, 0, 0.1847], ["Cu", "3a", 0, 0, 0.503], ["Cu", "3a", 0, 0, 0.8149]]}}, "notes_on_the_results": {"notes": ["The relaxed crystal is itself among the listed phases, one from Alexandria.", "No lower state came from starting with parallel or opposed spins."]}, "run_times": {"relaxation_and_ground_state": ["The learned potential PET-OMat, first guess at the structure, which DFT may not use (4 atoms): 6 s on 4 vCPUs (AMD EPYC).", "r²SCAN single point, 7 runs: from 9 s (4 atoms, 128 k-points, spin-polarised) to 34 s (8 atoms, 392 k-points, spin-polarised, light settings) on 4 vCPUs (AMD EPYC), summing to 99 s.", "r²SCAN single point, 2 runs (8 atoms, spin-polarised, light settings): 16 s (250 k-points) and 26 s (392 k-points) on 16 vCPUs (AMD EPYC).", "r²SCAN relaxation (4 atoms, 500 k-points, 5 steps): 11 s on 4 vCPUs (AMD EPYC).", "r²SCAN relaxation (4 atoms, 2,560 k-points, 5 steps): 16 s on 16 vCPUs (AMD EPYC).", "r²SCAN single point with band energies (4 atoms, 675 k-points, bands at 264 k-points): 20 s on 4 vCPUs (AMD EPYC).", "Together these used 25 vCPU-minutes."]}}